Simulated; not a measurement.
{"formula": "LiNbO3", "space_group": "R3c", "property": "a dopant's or impurity's charge states, levels and formation energy", "of": {"defect": "V on Li's site"}, "series": ["Guests on Li's site in LiNbO3 (R3c)", "V on Li's site in different crystals"], "results": {"r²SCAN": {"method": {"name": "r²SCAN supercell at one k-point, searched from several starting structures in PBEsol, corrected for its size, and set against HSE06's band edges, with the energies of the states that are stable or nearly so from a larger supercell of 190 atoms", "program": "VASP 6.6.1 for the supercells and the alignment of the band edges, and our DFT code for the host's permittivities, gap in HSE06 and competing phases, with our own scripts for the search, the relaxations and the size correction", "known_error": "As it's run here, against 45 measured levels of 3d metals on a site (19 in Si or Ge), this method was 0.21 eV off on average, or 17% of the gap (101% at worst), and mostly too high, where guessing mid-gap is 24% off. Any that it didn't find in the gap (8) count as at its edge. That missed our pass mark, since it often mistook the change from one guest to another. As it's run here, 30 levels of 3d metals were 0.19 eV from measured ones on average, or 22% of their mean depth, and mostly too high. Any that it didn't find in the gap (1) count as at its edge. The tests of the method as it's run here weren't blind: the calculation, and our rules for which values count, were refined after results on those cases had been seen, though nothing was fitted to them. With earlier builds and no larger supercell, a blind test passed our mark on 28 levels of Ti to Cu, nearly all in tetrahedral semiconductors, whose depths were 0.18 eV from measured ones on average (21% of the mean depth), though both in gaps of over 3.5 eV were 0.8 eV too high. Formation energies were checked only for 8 interstitial 3d metals in Si, and were 0.43 eV (16%) from measured ones on average, and mostly too low.", "formation_energies": "They are VASP's, all lowered by 0.18 eV, which is our DFT code's difference from it on single points at a charge of +3, each with its own elements. That is because VASP's PAW files here are lighter. At a charge of −2 the shifted energy still lies about 0.63 eV below our DFT code's."}, "values": {"host_band_gap_in_HSE06_eV": 5.03, "stable_charges": null, "transition_levels": [{"charges": "+4/+3", "above_valence_band_eV": 2.47, "below_conduction_band_eV": 2.56}, {"charges": "+3/+2", "above_valence_band_eV": 2.92, "below_conduction_band_eV": 2.11}, {"charges": "+2/+1", "above_valence_band_eV": 3.66, "below_conduction_band_eV": 1.37}, {"charges": "+1/0", "above_valence_band_eV": null, "below_conduction_band_eV": null}], "formation_energy_with_fermi_level_at_valence_band_top_eV": {"+4": -13.03, "+3": -10.56, "+2": -7.64, "+1": -3.98, "0": null}, "formation_energy_with_fermi_level_in_mid_gap_eV": -3.02, "growth_for_these_energies": {"favours_the_defect": "most", "chemical_potentials_from_elements_at_0_K_eV": {"V": -1.34, "Li": -1.93}, "in_equilibrium_with": ["solid LiNbO₂ from the Materials Project", "solid NbVO₄ (structure by analogy)"]}, "unpaired_electrons": {"+4": 0, "+3": 1, "+2": 2, "+1": 3, "0": 2}, "capture_of_a_carrier": {"charge_before": 4, "captures": "electron", "zero_phonon_line_eV": 2.56, "relaxation_energy_eV": 0.91, "mean_phonon_energy_meV": 70, "huang_rhys_factor": 13.0, "classical_barrier_to_nonradiative_capture_eV": 0.75, "emission_peak_if_radiative_eV": 1.65, "emission_width_at_300_K_eV": 0.64}}, "bader_charges": {"method": "Bader's partition of r²SCAN's density in our DFT code, on VASP's structures and spins, in units of e. They are usually much smaller than formal charges.", "by_the_cell's_charge": {"+4": {"guest": 2.37, "atom_that_it_replaces": 0.91, "nearest_neighbours": [{"element": "O", "count": 6, "mean_charge": -1.17, "in_the_perfect_crystal": -1.26}]}, "+3": {"guest": 2.21, "atom_that_it_replaces": 0.91, "nearest_neighbours": [{"element": "O", "count": 6, "mean_charge": -1.23, "in_the_perfect_crystal": -1.26}]}, "+2": {"guest": 1.96, "atom_that_it_replaces": 0.91, "nearest_neighbours": [{"element": "O", "count": 6, "mean_charge": -1.27, "in_the_perfect_crystal": -1.26}]}, "+1": {"guest": 1.72, "atom_that_it_replaces": 0.91, "nearest_neighbours": [{"element": "O", "count": 6, "mean_charge": -1.28, "in_the_perfect_crystal": -1.26}]}, "−2": {"guest": 1.56, "atom_that_it_replaces": 0.91, "nearest_neighbours": [{"element": "O", "count": 6, "mean_charge": -1.3, "in_the_perfect_crystal": -1.26}]}}}, "second_code": {"method": "Our DFT code repeated the stable states in r²SCAN as single points on VASP's structures and spins, with its own PAW files and its own energies of the elements. It then searched each for a lower electronic state, with the spin free and the atoms held. The structures, the band edges, any change in a larger supercell and any hydrogen-like estimate are taken from the first calculation, so those aren't checked.", "levels_above_valence_band": {"(+4/+3)": {"VASP_eV": 2.47, "dft_eV": 2.51, "difference_as_percent_of_the_gap": 0.8}, "(+3/+2)": {"VASP_eV": 2.92, "dft_eV": 2.97, "difference_as_percent_of_the_gap": 0.9}, "(+2/+1)": {"VASP_eV": 3.66, "dft_eV": 3.77, "difference_as_percent_of_the_gap": 2.1}}, "formation_energy_from_the_elements_in_mid_gap": {"VASP_eV": -2.25, "dft_eV": -2.43, "difference_as_percent": -8.1}, "search_by_charge": {"+4": "It found no state more than 0.05 eV lower.", "+3": "It found no state more than 0.05 eV lower.", "+2": "It found no state more than 0.05 eV lower.", "+1": "It found no state more than 0.05 eV lower.", "−2": "It found a state 0.21 eV below its first run, with opposed moments and no net spin."}}, "g0w0": {"method": "Our DFT code ran G₀W₀ from r²SCAN, without spin–orbit coupling, on the host's own cell, with a k-mesh of 3×3×3, and on the defect's closed shells, with the supercell's 80 sites and one k-point. A closed shell's quasiparticle gives the level with the atoms held, and our own code corrects that for the cell's size, taking its charge as a point. VASP's energy of the relaxation that follows is added where an electron leaves, and subtracted where one arrives. A level that takes several electrons at once is the mean of its steps. These levels weren't converged in the cell's size or checked against measurements, and a d or f level can depend strongly on the functional from which G₀W₀ starts.", "host's_gap_eV": 5.3, "levels": {"(+4/+3)": {"r²SCAN's_level_as_percent_of_HSE06's_gap": 49, "G₀W₀'s_level_above_its_valence_band_eV": 2.38, "as_percent_of_its_gap": 45, "steps": [{"from_charge": 4, "to_charge": 3, "G₀W₀'s_level_with_the_atoms_held_eV": 3.42, "r²SCAN's_relaxation_energy_eV": 0.91, "change_in_a_larger_supercell_eV": -0.13}]}}}}, "HSE06": {"method": {"name": "HSE06 supercell at one k-point, with the atoms relaxed from where r²SCAN left them after a search in PBEsol, and corrected for its size, with r²SCAN's changes of energy in a larger supercell of 190 atoms", "program": "Our DFT code, after the semilocal runs in VASP 6.6.1, with our own scripts for the search, the relaxations and the size correction", "known_error": "As it's run here, against 45 measured levels of 3d metals on a site (19 in Si or Ge), this method was 0.18 eV off on average, or 16% of the gap (101% at worst), where guessing mid-gap is 24% off. Any that it didn't find in the gap (7) count as at its edge. That missed our pass mark, since it often mistook the change from one guest to another. As it's run here, 30 levels of 3d metals were 0.18 eV from measured ones on average, or 21% of their mean depth. Any that it didn't find in the gap (5) count as at its edge. The tests of the method as it's run here weren't blind: the calculation, and our rules for which values count, were refined after results on those cases had been seen, though nothing was fitted to them."}, "values": {"host_band_gap_eV": 5.13, "stable_charges": [4, 3, 2, 1, -1, -2], "further_charges_may_be_stable": true, "transition_levels": [{"charges": "+4/+3", "above_valence_band_eV": 2.06, "below_conduction_band_eV": 3.07}, {"charges": "+3/+2", "above_valence_band_eV": 2.66, "below_conduction_band_eV": 2.47}, {"charges": "+2/+1", "above_valence_band_eV": 3.87, "below_conduction_band_eV": 1.26}, {"charges": "+1/-1", "above_valence_band_eV": 4.73, "below_conduction_band_eV": 0.4}, {"charges": "-1/-2", "above_valence_band_eV": 4.79, "below_conduction_band_eV": 0.34}], "capture_of_a_carrier": {"charge_before": 2, "captures": "hole", "zero_phonon_line_eV": 2.66, "relaxation_energy_eV": 1.2, "mean_phonon_energy_meV": 71, "huang_rhys_factor": 17.0, "classical_barrier_to_nonradiative_capture_eV": 0.44, "emission_peak_if_radiative_eV": 1.46, "emission_width_at_300_K_eV": 0.73}}}, "DD-RSH-CAM": {"method": {"name": "DD-RSH-CAM supercell at one k-point, with the atoms relaxed from where r²SCAN left them after a search in PBEsol, and corrected for its size, with r²SCAN's changes of energy in a larger supercell of 190 atoms", "program": "Our DFT code, after the semilocal runs in VASP 6.6.1, with our own scripts for the search, the relaxations and the size correction", "known_error": "As it's run here, against 42 measured levels of 3d metals on a site (19 in Si or Ge), this method was 0.23 eV off on average, or 19% of the gap (89% at worst), where guessing mid-gap is 24% off. Any that it didn't find in the gap (7) count as at its edge. That missed our pass mark, since it often mistook the change from one guest to another. It gave no value for 3 more. As it's run here, 27 levels of 3d metals were 0.44 eV from measured ones on average, or 51% of their mean depth. We count that as a miss. Any that it didn't find in the gap (7) count as at its edge. It gave no value for 3 more, which may be the harder ones. The tests of the method as it's run here weren't blind: the calculation, and our rules for which values count, were refined after results on those cases had been seen, though nothing was fitted to them."}, "values": {"host_band_gap_eV": 6.19, "stable_charges": [4, 3, 2, 1, 0, -2], "further_charges_may_be_stable": true, "transition_levels": [{"charges": "+4/+3", "above_valence_band_eV": 2.1, "below_conduction_band_eV": 4.09}, {"charges": "+3/+2", "above_valence_band_eV": 2.85, "below_conduction_band_eV": 3.34}, {"charges": "+2/+1", "above_valence_band_eV": 4.6, "below_conduction_band_eV": 1.59}, {"charges": "+1/0", "above_valence_band_eV": 5.38, "below_conduction_band_eV": 0.82}, {"charges": "0/-2", "above_valence_band_eV": 5.44, "below_conduction_band_eV": 0.76}], "capture_of_a_carrier": {"charge_before": 3, "captures": "electron", "zero_phonon_line_eV": 3.34, "relaxation_energy_eV": 1.35, "mean_phonon_energy_meV": 82, "huang_rhys_factor": 16.4, "classical_barrier_to_nonradiative_capture_eV": 0.73, "emission_peak_if_radiative_eV": 1.99, "emission_width_at_300_K_eV": 0.82}}}}, "agreement": "The functionals HSE06 and DD-RSH-CAM agree that this defect can turn positive (a donor level) or negative (an acceptor level), but not on its charges: in HSE06 it is stable at a charge of +4, +3, +2, +1, −1 and −2; in DD-RSH-CAM at +4, +3, +2, +1, 0 and −2. A level counts here however deep it is, and needn't dope the crystal. Further charges may be stable in each. The defect has no settled list of charges in r²SCAN. Of the levels that can be compared, (+4/+3) differs most: r²SCAN, HSE06 and DD-RSH-CAM put it 49%, 40% and 34% of the way up their gaps, and differ by 15% of the gap. Levels that aren't settled in r²SCAN are left out of this comparison, and may differ more. These results aren't independent: the hybrids start from r²SCAN's structures and spins, or from each other's, and try no other charge, and r²SCAN takes HSE06's band edges. At a charge of −1 their spins differ, with a net moment of 5 μB in r²SCAN, 1 μB in HSE06 and 1 μB in DD-RSH-CAM.", "formation_energy_from_the_elements_in_mid_gap": {"about": "The guest comes from its element at 0 K, and any atom that it replaces returns to its own, so no compound limits their chemical potentials. The Fermi level is in the middle of HSE06's gap, and each method has its own lowest charge there. The elements have r²SCAN's structures and magnetic orders in each method, but for weak moments and moves worth under 0.05 eV, and any change that r²SCAN found in a larger supercell is added in each. Unless it's noted otherwise, the r²SCAN and rev-vdW-DF2 values are VASP's, shifted by our DFT code's difference from it on single points in r²SCAN. The HSE06 value comes from the same code and supercells as its levels, with no dispersion forces. The rev-vdW-DF2 value comes from single points in VASP on r²SCAN's structures and spins, at each charge within 0.5 eV of the lowest in r²SCAN. HSE06's and rev-vdW-DF2's formation energies haven't been checked against measurements. The charge in mid-gap is +3 in r²SCAN, +3 in HSE06, +4 in rev-vdW-DF2. HSE06's value rests on elemental V, and a hybrid is poorly suited to a metal with partly filled d bands.", "r²SCAN": {"program": "VASP, shifted towards our DFT code", "charge": 3, "energy_eV": -2.43}, "HSE06": {"program": "our DFT code", "charge": 3, "energy_eV": -2.79, "by_charge_with_fermi_level_at_valence_band_top_eV": {"+4": -12.54, "+3": -10.48, "+2": -7.83, "+1": -3.96, "−1": 5.5, "−2": 10.29}}, "rev-vdW-DF2": {"program": "VASP, shifted towards our DFT code", "charge": 4, "energy_eV": -2.01}, "agreement": {"on_the_sign": "they agree", "spread_eV": 0.78, "spread_as_percent_of_the_mean_size": 32}}, "explaining_quantities": {"about": "These are for the first supercell, and the charges that came out stable, except those whose energy is only an estimate. Each functional relaxes from the last one's structure, and stops once it's predicted to gain under 8 meV more (16 in r²SCAN, after its first step), so distances may be a few hundredths of an Å off its own minimum, or still the last one's. One k-point can split bonds that should be equal, by as much as 6% for a soft centre in a narrow gap, and so a splitting of that size doesn't show a real distortion. A guest's move off its site may be false too. Orbitals are Kohn–Sham ones at the supercell's one k-point, which misses the band edges, and count from that functional's own valence-band top with no correction for the cell's charge, so they aren't transition levels. The nearest atoms needn't all be bonded.", "host_band_edges_on_r²SCAN's_structure_with_the_mean_potentials_aligned": {"r²SCAN": {"valence_band_top_eV": 0.0, "conduction_band_bottom_eV": 3.94}, "HSE06": {"valence_band_top_eV": -0.71, "conduction_band_bottom_eV": 4.32}}, "host_static_permittivity_in_r²SCAN_principal_values": [24.3, 39.6, 39.6], "r²SCAN": {"moments_and_shares": "within VASP's atomic spheres", "nearest_atoms_of_the_replaced_atom_Å": {"O": [2.03, 2.03, 2.03, 2.23, 2.23, 2.23]}, "by_charge": {"+4": {"is_settled": false, "nearest_atoms_Å": {"O": [1.77, 1.77, 1.78, 2.04, 2.05, 2.06]}, "guest_off_its_site_Å": 0.04, "largest_move_of_a_host_atom_Å": 0.28, "the_cell's_moment_μB": 0, "highest_filled_orbital": {"eV": -0.06, "percent_on_the_guest": 0}, "lowest_empty_orbital": {"eV": 2.59, "percent_on_the_guest": 75}}, "+3": {"is_settled": false, "nearest_atoms_Å": {"O": [1.79, 1.91, 1.98, 1.99, 2.03, 2.06]}, "guest_off_its_site_Å": 0.12, "largest_move_of_a_host_atom_Å": 0.24, "the_cell's_moment_μB": 1, "moment_on_the_guest_μB": 0.96, "highest_filled_orbital": {"eV": 1.71, "percent_on_the_guest": 77}, "lowest_empty_orbital": {"eV": 2.72, "percent_on_the_guest": 77}}, "+2": {"is_settled": false, "nearest_atoms_Å": {"O": [1.94, 1.98, 2.0, 2.04, 2.06, 2.08]}, "guest_off_its_site_Å": 0.14, "largest_move_of_a_host_atom_Å": 0.14, "the_cell's_moment_μB": 2, "moment_on_the_guest_μB": 1.74, "highest_filled_orbital": {"eV": 2.32, "percent_on_the_guest": 81}, "lowest_empty_orbital": {"eV": 3.25, "percent_on_the_guest": 70}}, "+1": {"is_settled": false, "nearest_atoms_Å": {"O": [2.03, 2.04, 2.04, 2.08, 2.08, 2.08]}, "guest_off_its_site_Å": 0.17, "largest_move_of_a_host_atom_Å": 0.07, "the_cell's_moment_μB": 3, "moment_on_the_guest_μB": 2.22, "highest_filled_orbital": {"eV": 2.93, "percent_on_the_guest": 78}, "lowest_empty_orbital": {"eV": 3.81, "percent_on_the_guest": 2}}, "-2": {"is_settled": false, "nearest_atoms_Å": {"O": [2.02, 2.05, 2.06, 2.06, 2.07, 2.08]}, "guest_off_its_site_Å": 0.36, "largest_move_of_a_host_atom_Å": 0.25, "the_cell's_moment_μB": 0, "highest_filled_orbital": {"eV": 3.26, "percent_on_the_guest": 39}, "lowest_empty_orbital": {"eV": 3.82, "percent_on_the_guest": 3}}}}, "HSE06": {"moments_and_shares": "Hirshfeld's and Voronoi's, in our DFT code", "nearest_atoms_of_the_replaced_atom_Å": {"O": [2.06, 2.06, 2.06, 2.24, 2.25, 2.25]}, "by_charge": {"+4": {"nearest_atoms_Å": {"O": [1.75, 1.75, 1.76, 2.04, 2.06, 2.07]}, "guest_off_its_site_Å": 0.07, "largest_move_of_a_host_atom_Å": 0.34, "the_cell's_moment_μB": 0, "highest_filled_orbital": {"eV": -0.06, "percent_on_the_guest": 0}, "lowest_empty_orbital": {"eV": 3.91, "percent_on_the_guest": 63}}, "+3": {"nearest_atoms_Å": {"O": [1.77, 1.92, 1.97, 2.0, 2.04, 2.05]}, "guest_off_its_site_Å": 0.16, "largest_move_of_a_host_atom_Å": 0.29, "the_cell's_moment_μB": 1, "moment_on_the_guest_μB": 0.94, "highest_filled_orbital": {"eV": 0.82, "percent_on_the_guest": 60}, "lowest_empty_orbital": {"eV": 4.17, "percent_on_the_guest": 67}}, "+2": {"nearest_atoms_Å": {"O": [1.96, 1.99, 2.01, 2.05, 2.06, 2.06]}, "guest_off_its_site_Å": 0.14, "largest_move_of_a_host_atom_Å": 0.14, "the_cell's_moment_μB": 2, "moment_on_the_guest_μB": 1.77, "highest_filled_orbital": {"eV": 1.72, "percent_on_the_guest": 72}, "lowest_empty_orbital": {"eV": 4.81, "percent_on_the_guest": 43}}, "+1": {"nearest_atoms_Å": {"O": [2.1, 2.11, 2.11, 2.11, 2.11, 2.11]}, "guest_off_its_site_Å": 0.19, "largest_move_of_a_host_atom_Å": 0.06, "the_cell's_moment_μB": 3, "moment_on_the_guest_μB": 2.45, "highest_filled_orbital": {"eV": 3.16, "percent_on_the_guest": 69}, "lowest_empty_orbital": {"eV": 5.12, "percent_on_the_guest": 1}}, "-1": {"nearest_atoms_Å": {"O": [2.09, 2.09, 2.11, 2.11, 2.12, 2.12]}, "guest_off_its_site_Å": 0.25, "largest_move_of_a_host_atom_Å": 0.13, "the_cell's_moment_μB": 1, "moment_on_the_guest_μB": 2.37, "highest_filled_orbital": {"eV": 4.17, "percent_on_the_guest": 0}, "lowest_empty_orbital": {"eV": 4.96, "percent_on_the_guest": 2}}, "-2": {"nearest_atoms_Å": {"O": [2.08, 2.08, 2.09, 2.13, 2.14, 2.14]}, "guest_off_its_site_Å": 0.3, "largest_move_of_a_host_atom_Å": 0.15, "the_cell's_moment_μB": 0, "moment_on_the_guest_μB": 2.27, "highest_filled_orbital": {"eV": 3.88, "percent_on_the_guest": 2}, "lowest_empty_orbital": {"eV": 5.14, "percent_on_the_guest": 0}}}}, "DD-RSH-CAM": {"moments_and_shares": "Hirshfeld's and Voronoi's, in our DFT code", "nearest_atoms_of_the_replaced_atom_Å": {"O": [2.08, 2.08, 2.08, 2.25, 2.26, 2.26]}, "by_charge": {"+4": {"nearest_atoms_Å": {"O": [1.73, 1.73, 1.74, 2.02, 2.04, 2.04]}, "guest_off_its_site_Å": 0.09, "largest_move_of_a_host_atom_Å": 0.39, "the_cell's_moment_μB": 0, "highest_filled_orbital": {"eV": -0.05, "percent_on_the_guest": 0}, "lowest_empty_orbital": {"eV": 5.24, "percent_on_the_guest": 60}}, "+3": {"nearest_atoms_Å": {"O": [1.76, 1.92, 1.94, 2.0, 2.01, 2.02]}, "guest_off_its_site_Å": 0.18, "largest_move_of_a_host_atom_Å": 0.32, "the_cell's_moment_μB": 1, "moment_on_the_guest_μB": 0.96, "highest_filled_orbital": {"eV": 0.1, "percent_on_the_guest": 24}, "lowest_empty_orbital": {"eV": 5.56, "percent_on_the_guest": 58}}, "+2": {"nearest_atoms_Å": {"O": [2.01, 2.01, 2.02, 2.03, 2.05, 2.05]}, "guest_off_its_site_Å": 0.14, "largest_move_of_a_host_atom_Å": 0.13, "the_cell's_moment_μB": 2, "moment_on_the_guest_μB": 1.81, "highest_filled_orbital": {"eV": 0.64, "percent_on_the_guest": 57}, "lowest_empty_orbital": {"eV": 6.04, "percent_on_the_guest": 21}}, "+1": {"nearest_atoms_Å": {"O": [2.11, 2.12, 2.12, 2.13, 2.13, 2.13]}, "guest_off_its_site_Å": 0.16, "largest_move_of_a_host_atom_Å": 0.06, "the_cell's_moment_μB": 3, "moment_on_the_guest_μB": 2.58, "highest_filled_orbital": {"eV": 2.88, "percent_on_the_guest": 76}, "lowest_empty_orbital": {"eV": 6.2, "percent_on_the_guest": 0}}, "0": {"nearest_atoms_Å": {"O": [2.1, 2.1, 2.12, 2.12, 2.12, 2.14]}, "guest_off_its_site_Å": 0.15, "largest_move_of_a_host_atom_Å": 0.14, "the_cell's_moment_μB": 2, "moment_on_the_guest_μB": 2.58, "highest_filled_orbital": {"eV": 4.0, "percent_on_the_guest": 0}, "lowest_empty_orbital": {"eV": 6.26, "percent_on_the_guest": 0}}, "-2": {"nearest_atoms_Å": {"O": [2.1, 2.1, 2.1, 2.14, 2.14, 2.14]}, "guest_off_its_site_Å": 0.27, "largest_move_of_a_host_atom_Å": 0.15, "the_cell's_moment_μB": 0, "moment_on_the_guest_μB": 2.48, "highest_filled_orbital": {"eV": 3.92, "percent_on_the_guest": 1}, "lowest_empty_orbital": {"eV": 6.22, "percent_on_the_guest": 0}}}}}, "structure": {"host": {"relaxed_in": "r²SCAN", "relaxed_by": "our DFT code", "cell": {"a": 5.138, "c": 13.884}, "sites": [["Li", "6a", 0, 0, 0], ["Nb", "6a", 0, 0, 0.2181], ["O", "18b", 0.0448, 0.3435, 0.2812]], "starting_structure": "a measured one from the Crystallography Open Database"}, "defect_in_r²SCAN": {"supercell_vectors_Å": [[-5.138, -8.899, 0.0], [-10.275, 0.0, 0.0], [-5.138, -2.966, -9.256]], "the_16_nearest_atoms_from_the_guest_by_charge_Å": {"+4, not settled": [["O", 1.62, -0.01, -0.73], ["O", -0.81, 1.4, -0.72], ["O", -0.83, -1.41, -0.72], ["O", 0.85, 1.19, 1.41], ["O", 0.62, -1.35, 1.42], ["O", -1.48, 0.13, 1.43], ["Nb", -0.01, -0.01, 3.07], ["Nb", -2.65, 1.55, 0.65], ["Nb", 2.67, 1.52, 0.64], ["Nb", -0.03, -3.08, 0.65], ["O", 1.68, 2.75, -0.78], ["O", 1.54, -2.84, -0.79], ["O", -3.24, 0.08, -0.79], ["O", 0.68, 1.55, -3.11], ["O", -1.69, -0.2, -3.11], ["O", 1.0, -1.38, -3.11]], "+3, not settled": [["O", -0.84, 1.37, -0.79], ["O", 1.73, -0.07, -0.81], ["O", -0.86, -1.58, -0.82], ["O", 0.87, 1.16, 1.37], ["O", 0.6, -1.4, 1.35], ["O", -1.52, 0.06, 1.39], ["Nb", -0.02, -0.07, 3.0], ["Nb", 2.69, 1.44, 0.57], ["Nb", -2.67, 1.48, 0.59], ["Nb", -0.05, -3.13, 0.56], ["O", 1.68, 2.69, -0.85], ["O", -3.25, 0.01, -0.85], ["O", 1.56, -2.92, -0.84], ["Nb", -2.62, -1.53, -1.75], ["Nb", 0.09, 3.01, -1.83], ["Nb", 2.58, -1.64, -1.78]], "+2, not settled": [["O", -0.88, 1.49, -0.87], ["O", -0.86, -1.57, -0.83], ["O", 0.88, 1.2, 1.34], ["O", 1.84, 0.0, -0.88], ["O", 0.67, -1.41, 1.34], ["O", -1.53, 0.09, 1.4], ["Nb", 0.01, -0.04, 2.96], ["Nb", -2.61, 1.5, 0.55], ["Nb", 2.7, 1.46, 0.52], ["Nb", 0.0, -3.09, 0.54], ["O", -3.22, 0.04, -0.89], ["O", 1.7, 2.75, -0.88], ["O", 1.58, -2.89, -0.89], ["Nb", -2.59, -1.51, -1.78], ["Nb", 0.07, 2.98, -1.8], ["Nb", 2.6, -1.56, -1.78]], "+1, not settled": [["O", -0.9, -1.59, -0.91], ["O", -0.93, 1.57, -0.91], ["O", 1.83, 0.03, -0.91], ["O", 0.86, 1.31, 1.37], ["O", 0.71, -1.4, 1.37], ["O", -1.56, 0.08, 1.37], ["Nb", 0.0, 0.0, 2.9], ["Nb", -2.58, 1.51, 0.49], ["Nb", -0.01, -3.0, 0.5], ["Nb", 2.61, 1.49, 0.5], ["O", 1.69, 2.79, -0.93], ["O", 1.56, -2.86, -0.94], ["O", -3.26, 0.08, -0.95], ["Nb", 2.58, -1.51, -1.82], ["Nb", -2.61, -1.48, -1.82], ["Nb", 0.03, 3.0, -1.82]], "-2, not settled": [["O", -0.92, -1.43, -1.1], ["O", -0.82, 1.49, -1.13], ["O", 1.72, -0.05, -1.12], ["O", 0.71, 1.44, 1.3], ["O", -1.6, -0.1, 1.31], ["O", 0.86, -1.37, 1.31], ["Nb", 0.0, -0.01, 2.7], ["Nb", 2.41, 1.34, 0.24], ["Nb", -2.38, 1.42, 0.24], ["Nb", -0.05, -2.8, 0.25], ["O", 1.7, 2.78, -1.13], ["O", 1.51, -2.89, -1.16], ["O", -3.27, 0.07, -1.13], ["Nb", 0.03, 3.02, -2.04], ["Li", -0.06, 3.05, 2.01], ["Nb", 2.58, -1.57, -2.05]]}}}, "notes": {"on all the methods": ["Charges from +4 to −2 were calculated, in a supercell of 80 atoms whose images lie 10.3 Å apart. There, at one mean-value k-point, away from Γ, VASP relaxed 80 defect structures with PBEsol, and then, with r²SCAN, the best at each charge that the defect held. A relaxation stops, often at its first step in the second functional, once it is predicted to gain under 4 meV more in the first or 8 meV in the second (16 after its first step), and that gain is counted. One that runs out of steps may have up to 50 meV left. The size correction (after Kumagai and Oba) uses a static permittivity of 24 to 40 by axis. Of the structures in PBEsol, 36 began from random distortions, at charges of +4, +3, +2, +1, 0, −1 and −2. Where PBEsol left other forms near the best there, the lowest few were relaxed in r²SCAN too. That stage found no clearly lower state that is counted.", "Only the nearest neighbours are listed, so longer bonds may be left out.", "Every value leaves out spin–orbit coupling, which in r²SCAN narrows the host's gap by 0.04 eV (1%).", "The host was relaxed with its symmetry kept. On a coarser k-mesh that both codes took, VASP's gap with the supercell's PAW files differs from our DFT code's in HSE06 by −0.108 eV (−2.2%), and in DD-RSH-CAM by −0.125 eV (−2.1%). The conduction-band bottom is set by our DFT code's gap, so depths below it from VASP's cells would change by as much against VASP's own.", "DD-RSH-CAM's share of exact exchange comes from the electronic permittivity in r²SCAN, and wasn't made self-consistent. Fitted to the screening in the random-phase approximation on r²SCAN's bands, its inverse range is 1.40 Å⁻¹.", "The search can still miss a lower structure. In 91 settled defects of a random sample, twelve further random starting structures at each charge that they held lowered the least energy at some Fermi level by over 0.1 eV in 11, in r²SCAN's first supercell. The median of those falls was 0.4 eV (17% of the gap), and the largest 1.9 eV. Counting unstable charges too, 27 of 424 states fell by over 0.1 eV. This record's values include no such further random structures.", "To scale any error here, 0.1 eV is 2% of this crystal's gap in HSE06. The tests and other runs of ours that the methods' notes cite mostly used earlier builds of the programs."], "on r²SCAN": ["Aligned by the mean electrostatic potential, HSE06's valence-band top lies 0.71 eV below r²SCAN's, and its conduction-band bottom 0.38 eV above r²SCAN's, whose gap is 3.94 eV with the supercell's settings. Unless it is said below, a deep level stays put while those edges move, so its depth changes by that edge's shift.", "With r²SCAN, VASP also relaxed the states that are stable or nearly so in a larger supercell, of 190 atoms whose images lie 13.7 Å apart, and corrected them likewise. That changed their energies by +0.14 eV at +4, +0.01 eV at +3, −0.02 eV at +2, −0.01 eV at +1, +0.12 eV at 0, +0.12 eV at −1 and +0.09 eV at −2. The results include those changes, while the structures and the relaxation that follows a capture are the first cell's. Any other charge takes the change of the nearest one that was repeated. Counting from the valence-band top, the first cell alone gave (+4/+3) at 2.59 eV; (+3/+2) at 2.96 eV; (+2/+1) at 3.65 eV; (+1/−2) at 4.62 eV. Not all of that is settled. A still larger cell might move (+4/+3) by up to as much again, either way.", "At a charge of +4, it has 6 O at 1.77 to 2.06 Å, where Li had 6 O at 2.05 to 2.24 Å. At a charge of +3, with one unpaired electron and 87% of the atoms' spin on one V, it has 6 O at 1.79 to 2.06 Å, where Li had 6 O at 2.05 to 2.24 Å. At a charge of +2, with two unpaired electrons and 89% of the atoms' spin on one V, it has 6 O at 1.94 to 2.08 Å, where Li had 6 O at 2.05 to 2.24 Å. At a charge of +1, with three unpaired electrons and 79% of the atoms' spin on one V, it has 6 O at 2.03 to 2.08 Å, where Li had 6 O at 2.05 to 2.24 Å. At a charge of −2, it has 6 O at 2.02 to 2.08 Å, where Li had 6 O at 2.05 to 2.24 Å, and lies 0.4 Å off the site.", "At a charge of +4 the defect can capture an electron from the conduction-band bottom, which frees 2.56 eV. The atoms then move, by 2.2 amu^½ Å in mass-weighted distance, and give 0.91 eV to phonons, so the emission peaks at 1.65 eV. Of that relaxation, 0.21 eV is the correction for the cell's size, mostly for the ions' polarisation beyond it. The motion and its forces are only those within the cell. By the forces that set off that motion, the phonons' mean energy is 70 meV, and so the Huang–Rhys factor is 13. That makes the band 0.60 eV wide at half its height in the cold, and 0.64 eV at 300 K. The two states' parabolas cross 0.75 eV up, which is the classical barrier to capture without light. Any error in HSE06's gap passes into these energies. Stiff modes rule the phonons' mean energy, so the Huang–Rhys factor is a lower bound. This isn't the light of a transition within V's own d or f shells, which wasn't calculated. The electron is taken from its band's edge, though by this method it first traps itself in this crystal, by 0.37 eV, which would lower the zero-phonon line by as much. In our tests of an earlier version of this method in GaN, emission peaks were 0.15 to 0.9 eV too low, or 4 to 26% of its gap.", "Where V has a partly filled d or f shell, its levels are less sure, since r²SCAN misplaces such a shell.", "At a charge of −2 a second code found a lower spin state, so that charge's energy and levels aren't settled. The charge 0 misses being stable by 0.16 eV. But its electron is taken to move with the conduction-band bottom from r²SCAN to HSE06, which adds 0.38 eV, while those at −2 aren't, in much the same structure. So it may be stable, and its energy and levels aren't settled. Whether a charge more negative than 0 is stable isn't known, since that turns on an energy that this method can't give.", "These numbers aren't settled, and are only for information. The charges that came out stable are +4, +3, +2, +1 and −2. With the Fermi level at the valence-band top, the formation energy came out at 0.83 eV at a charge of 0, 5.64 eV at −1 and 9.98 eV at −2. Counted from the valence-band top, the runs put the level (+1/−2) at 4.65 eV.", "O₂ is taken as no richer than at 1000 K and 1 bar, and all else is at 0 K. With the Fermi level less than 3.98 eV above the valence-band top its energy is below zero, so it would form until it had pushed the Fermi level back.", "Its structure at a charge of 0 isn't described here, and may differ by bonds that are broken or made. In such a compound of Nb, HSE06's gap may be too wide as well as too narrow, and the levels' depths err with it. The edges' error also passes into the formation energies of charged states, and of those with a shallow or localised carrier.", "The chemical potentials rest on energies at 0 K in r²SCAN, by our DFT code, of the elements, the host and any competing phases, each relaxed within its symmetry and searched for lower magnetic states in small cells. Those phases were picked from lists of known and predicted crystals by earlier calculations and learned potentials' estimates, so one may have been missed. Unmeasured cells that seem to be only the host with a little of the guest weren't counted.", "The formation energy depends only on the difference between the two chemical potentials, and other pairs may give the same.", "The potentials depend on a compound of which our lists have no measured structure. If it isn't really so stable, the defect would usually cost less."], "on HSE06": ["Our DFT code then relaxed the perfect cell and ten of the defect's structures in HSE06, on the same lattice. The perfect cell's atoms moved by up to 0.06 Å, which gained 0.96 eV, and the defect's structures were given the same moves beforehand. The valence-band top and the gap of 5.13 eV are HSE06's by our DFT code for the crystal's own cell, whose atoms were relaxed likewise, but on a k-mesh and with its symmetry kept. That widened the gap by 0.10 eV.", "At each structure's end our DFT code searched for a lower electronic state, with the net spin free. The atoms were held in that search, so it can miss a state that is lower only once they have moved. At a charge of −2 the state that counts is that search's, with opposed moments and no net spin, and lies 1.15 eV below the state with no net spin from which the search began, which is part of its gain on relaxing.", "With r²SCAN, VASP also relaxed the states that are stable or nearly so in a larger supercell, of 190 atoms whose images lie 13.7 Å apart, and corrected them likewise. That changed their energies by +0.14 eV at +4, +0.01 eV at +3, −0.02 eV at +2, −0.01 eV at +1, +0.12 eV at 0, +0.12 eV at −1 and +0.09 eV at −2. HSE06 wasn't run in that cell, and its energies at those charges are given the same changes. A still larger cell might move a level by up to as much again, either way. Any other charge takes the change of the nearest one that was repeated.", "As the Fermi level rises through the gap, the defect's charge goes from +4 to +3, then +2, then +1, then −1, then −2. (+4/+3) lies 2.06 eV above the valence-band top and 3.07 eV below the conduction-band bottom. (+3/+2) lies 2.66 eV above the valence-band top and 2.47 eV below the conduction-band bottom. (+2/+1) lies 3.87 eV above the valence-band top and 1.26 eV below the conduction-band bottom. (+1/−1) lies 4.73 eV above the valence-band top and 0.40 eV below the conduction-band bottom. It takes more than one electron at once, but there the charge 0 lies 0.04 eV higher, so near that a negative U isn't shown. (−1/−2) lies 4.79 eV above the valence-band top and 0.34 eV below the conduction-band bottom.", "Counting from the valence-band top, the study from r²SCAN's energies, in HSE06's gap of 5.03 eV on r²SCAN's structure, has (+4/+3) at 2.47 eV; (+3/+2) at 2.92 eV; (+2/+1) at 3.66 eV; (+1/−2) at 4.65 eV. Not all of that study's levels are settled.", "At a charge of +4, it has 6 O at 1.75 to 2.07 Å, where Li had 6 O at 2.09 to 2.26 Å. At a charge of +3, with one unpaired electron and 86% of the atoms' spin on one V, it has 6 O at 1.77 to 2.05 Å, where Li had 6 O at 2.09 to 2.26 Å. At a charge of +2, with two unpaired electrons and 89% of the atoms' spin on one V, it has 6 O at 1.96 to 2.06 Å, where Li had 6 O at 2.09 to 2.26 Å. At a charge of +1, with three unpaired electrons and 82% of the atoms' spin on one V, it has 6 O at 2.11 Å, where Li had 6 O at 2.09 to 2.26 Å. At a charge of −1, with one unpaired electron and 57% of the atoms' spin on one V, it has 6 O at 2.09 to 2.12 Å, where Li had 6 O at 2.09 to 2.26 Å.", "The defect's own relaxation in HSE06 gained 0.25 eV at +4, 0.13 eV at +3, 0.03 eV at +2, 0.04 eV at +1, 0.07 eV at 0, 0.22 eV at −1 and 1.40 eV at −2.", "At a charge of +2 the defect can capture a hole from the valence-band top, which frees 2.66 eV. The atoms then move, by 1.9 amu^½ Å in mass-weighted distance, and give 1.20 eV to phonons, so the emission peaks at 1.46 eV. Of that relaxation, 0.43 eV is the correction for the cell's size, mostly for the ions' polarisation beyond it. The motion and its forces are only those within the cell. By the forces that set off that motion, the phonons' mean energy is 71 meV, and so the Huang–Rhys factor is 17. That makes the band 0.69 eV wide at half its height in the cold, and 0.73 eV at 300 K. The two states' parabolas cross 0.44 eV up, which is the classical barrier to capture without light. Any error in HSE06's gap passes into these energies. Stiff modes rule the phonons' mean energy, so the Huang–Rhys factor is a lower bound. This isn't the light of a transition within V's own d or f shells, which wasn't calculated. This hybrid's light, as it's calculated here, wasn't checked against measurement.", "Where V has a partly filled d or f shell, its levels are less sure, since its starting structures and spins come from semilocal functionals, and a hybrid too can misplace such a shell.", "In such a compound of Nb, HSE06's gap may be too wide as well as too narrow, and the levels' depths err with it."], "on DD-RSH-CAM": ["Our DFT code then relaxed the perfect cell and ten of the defect's structures in DD-RSH-CAM, on the same lattice. The perfect cell's atoms moved by up to 0.08 Å, which gained 1.75 eV, and the defect's structures were given the same moves beforehand. The valence-band top and the gap of 6.19 eV are DD-RSH-CAM's by our DFT code for the crystal's own cell, whose atoms were relaxed likewise, but on a k-mesh and with its symmetry kept. That widened the gap by 0.16 eV. DD-RSH-CAM's share of exact exchange falls from 100% at short range to 20% at long range, which is the inverse of the crystal's electronic permittivity, and is half way between at 0.3 Å. Where a band edge is made of d levels whose shell isn't full, DD-RSH-CAM's gap can be far too wide: by 1 to 3 eV in the monoxides from MnO to NiO (Liu et al., 2020, J. Phys.: Condens. Matter 32, 015502). In our tests it is 0.7 eV too wide in TiO₂, whose shell is empty, and in LiCoO₂, whose cobalt has no moment, it is 6.5 eV where HSE06 gives 4.2.", "At each structure's end our DFT code searched for a lower electronic state, with the net spin free. The atoms were held in that search, so it can miss a state that is lower only once they have moved. At a charge of −2 the state that counts is that search's, with opposed moments and no net spin, and lies 2.79 eV below the state with no net spin from which the search began, which is part of its gain on relaxing.", "With r²SCAN, VASP also relaxed the states that are stable or nearly so in a larger supercell, of 190 atoms whose images lie 13.7 Å apart, and corrected them likewise. That changed their energies by +0.14 eV at +4, +0.01 eV at +3, −0.02 eV at +2, −0.01 eV at +1, +0.12 eV at 0, +0.12 eV at −1 and +0.09 eV at −2. DD-RSH-CAM wasn't run in that cell, and its energies at those charges are given the same changes. A still larger cell might move a level by up to as much again, either way. Any other charge takes the change of the nearest one that was repeated.", "As the Fermi level rises through the gap, the defect's charge goes from +4 to +3, then +2, then +1, then 0, then −2. (+4/+3) lies 2.10 eV above the valence-band top and 4.09 eV below the conduction-band bottom. (+3/+2) lies 2.85 eV above the valence-band top and 3.34 eV below the conduction-band bottom. (+2/+1) lies 4.60 eV above the valence-band top and 1.59 eV below the conduction-band bottom. (+1/0) lies 5.38 eV above the valence-band top and 0.82 eV below the conduction-band bottom. (0/−2) lies 5.44 eV above the valence-band top and 0.76 eV below the conduction-band bottom. It takes more than one electron at once, but there the charge −1 lies 0.07 eV higher, so near that a negative U isn't shown.", "Counting from the valence-band top, the study from r²SCAN's energies, in HSE06's gap of 5.0 eV, has (+4/+3) at 2.47 eV; (+3/+2) at 2.92 eV; (+2/+1) at 3.66 eV; (+1/−2) at 4.65 eV. That puts (+4/+3) 2.56 eV, (+3/+2) 2.11 eV, (+2/+1) 1.37 eV and (+1/−2) 0.38 eV below HSE06's conduction-band bottom. Not all of that study's levels are settled.", "At a charge of +4, it has 6 O at 1.73 to 2.04 Å, where Li had 6 O at 2.10 to 2.27 Å. At a charge of +3, with one unpaired electron and 86% of the atoms' spin on one V, it has 6 O at 1.76 to 2.02 Å, where Li had 6 O at 2.10 to 2.27 Å. At a charge of +2, with two unpaired electrons and 91% of the atoms' spin on one V, it has 6 O at 2.01 to 2.05 Å, where Li had 6 O at 2.10 to 2.27 Å. At a charge of +1, with three unpaired electrons and 86% of the atoms' spin on one V, it has 6 O at 2.12 Å, where Li had 6 O at 2.10 to 2.27 Å. At a charge of 0, with two unpaired electrons and 67% of the atoms' spin on one V, it has 6 O at 2.10 to 2.14 Å, where Li had 6 O at 2.10 to 2.27 Å.", "The defect's own relaxation in DD-RSH-CAM gained 0.53 eV at +4, 0.27 eV at +3, 0.09 eV at +2, 0.08 eV at +1, 0.29 eV at 0, 0.42 eV at −1 and 3.13 eV at −2.", "At a charge of +3 the defect can capture an electron from the conduction-band bottom, which frees 3.34 eV. The atoms then move, by 2.0 amu^½ Å in mass-weighted distance, and give 1.35 eV to phonons, so the emission peaks at 1.99 eV. Of that relaxation, 0.29 eV is the correction for the cell's size, mostly for the ions' polarisation beyond it. The motion and its forces are only those within the cell. By the forces that set off that motion, the phonons' mean energy is 82 meV, and so the Huang–Rhys factor is 16. That makes the band 0.78 eV wide at half its height in the cold, and 0.82 eV at 300 K. The two states' parabolas cross 0.73 eV up, which is the classical barrier to capture without light. Any error in DD-RSH-CAM's gap passes into these energies. Stiff modes rule the phonons' mean energy, so the Huang–Rhys factor is a lower bound. This isn't the light of a transition within V's own d or f shells, which wasn't calculated. This hybrid's light, as it's calculated here, wasn't checked against measurement.", "Where V has a partly filled d or f shell, its levels are less sure, since its starting structures and spins come from semilocal functionals, and a hybrid too can misplace such a shell.", "In the study in r²SCAN, the last electron at a charge of −2 is bound hardly more deeply, if at all, than one that traps itself in the perfect crystal, which gains 0.37 eV with its self-interaction avoided. So it may belong or pass to the host, and that charge may not be stable."]}, "run_times": ["HSE06 single point, with a search for lower states, in our DFT code, 2 runs (80 atoms): 359 to 2,943 s each on 8 vCPUs (AMD EPYC, Intel Xeon).", "HSE06 relaxation, with a search for lower states, in our DFT code, 11 runs (80 atoms): 281 to 4,121 s each on 8 vCPUs (AMD EPYC, Intel Xeon).", "HSE06 band edges of the host in our DFT code (10 atoms): 14 s on 16 vCPUs (AMD EPYC).", "HSE06 relaxation of the host's own cell in our DFT code (10 atoms): 31 s on 8 vCPUs (AMD EPYC).", "HSE06 band edges of the host in our DFT code (10 atoms): 104 s on 8 vCPUs (Intel Xeon).", "DD-RSH-CAM single point, with a search for lower states, in our DFT code, 2 runs (80 atoms): 384 to 3,515 s each on 8 vCPUs (AMD EPYC, Intel Xeon).", "DD-RSH-CAM relaxation, with a search for lower states, in our DFT code, 12 runs (80 atoms): 386 to 8,901 s each on 8 vCPUs (AMD EPYC, Intel Xeon).", "DD-RSH-CAM band edges of the host in our DFT code (10 atoms): 30 s on 16 vCPUs (AMD EPYC).", "DD-RSH-CAM relaxation of the host's own cell in our DFT code (10 atoms): 57 s on 8 vCPUs (AMD EPYC).", "DD-RSH-CAM band edges of the host in our DFT code (10 atoms): 84 s on 8 vCPUs (Intel Xeon).", "HSE06 single point of a reference in our DFT code, 2 runs (1 atoms): 10 to 21 s each on 8 vCPUs (AMD EPYC).", "r²SCAN single point, with a search for lower states, in our DFT code, 6 runs (80 atoms): 29 to 250 s each on 8 vCPUs (AMD EPYC, Intel Xeon).", "r²SCAN single point of a reference in our DFT code, 2 runs (1 atoms): 3 s each on 8 vCPUs (AMD EPYC).", "G₀W₀ of the host in our DFT code (10 atoms): 11 s on 16 vCPUs (AMD EPYC).", "G₀W₀ of a doped supercell in our DFT code (80 atoms): 73 s on 16 vCPUs (AMD EPYC)."]}